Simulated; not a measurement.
{"material": "amorphous H₃₇B₃₆Si₂₇ at 2.069 g/cm³", "family": "covalent amorphous films", "design": {"base": "B", "second": "H", "second_percent": 37, "third": "Si", "third_percent": 27, "fourth": null, "fourth_percent": 0, "packing": 100}, "nominal_atomic_percent": {"B": 36.0, "H": 37.0, "Si": 27.0}, "method": "One cell of this glass, which learned potentials quenched from the melt and DFT then relaxed. One cell's values scatter about the glass's. Springs hindered gas molecules from forming while it was hot, and where there is Si they also hinder any O from bonding to C or H. The density is an input. So fast a quench leaves far more dangling bonds than a real film has, and the composition may really crystallise or unmix. VASP then calculated the cells in r²SCAN+rVV10 at one k-point, without spin. A cell counts as relaxed if no force is over 0.15 eV/Å. A learned potential proposes how the ions follow a strain or a field, and directions in which it slides are pinned. That can leave one cell's modulus a fifth too high. The moduli are Voigt's averages, an upper bound. Neighbours are counted within 0.4 Å of the sum of their covalent radii but not across four-membered rings, and their means are over the atoms other than hydrogen. The mean bond length averages each kind of bond's median, and leaves out bonds to hydrogen. The formation energy is from the elements' crystals and molecules, whose runs had their own cutoff and k-meshes, with no correction. The electrons' responses are plain r²SCAN's. The spectrum is of independent electrons on a finer mesh, with the empty bands raised by HSE06's shift. The index is at 633 nm, from ε∞ in a finite field, with that spectrum's dispersion. A defect's absorption can pull a cell's index below √ε∞.", "check_against_measurements": {"summary": "Against measurements on deposited films, at their measured densities, this method's mean error, and its root-mean-square error in a change, were: Young's modulus 15% high and 31% (9 cases, and 4 with no value); index 31% high and 76% (10 cases, and 7 with no value); dielectric constant κ 4% low and 23% (13 cases, and 1 with no value). Over amorphous materials of all sorts, they were 1% high and 2% for 50 bond lengths, and 1% high and 13% for 53 coordination numbers. The index did no better than predicting no change. No formation energy or thermal conductivity was compared.", "properties": {"Young's modulus": {"bar": "missed, with an error in a change of 31%, against a bar of 22% and 143% for predicting no change", "least_change_taken_as_resolved": "37%"}, "dielectric constant κ": {"bar": "missed, with an error in a change of 23%, against a bar of 15% and 40% for predicting no change", "least_change_taken_as_resolved": "27%"}, "mean bond length": {"bar": "missed, with an error in a change of 2.7% among films, against a bar of 2% and 22% for predicting no change", "least_change_taken_as_resolved": "4%"}, "mean coordination number": {"bar": "missed, with an error in a change of 13% (15% among films), against a bar of 10% and 69% for predicting no change", "least_change_taken_as_resolved": "17%"}}, "failed": {"refractive index": "an error in a change of 76%, against a bar of 3.5% and 18% for predicting no change"}}, "atoms_in_the_cell": {"B": 49, "H": 49, "Si": 36}, "density_g_per_cm3": 2.069, "mean_coordination": 5.141, "mean_bond_length_angstrom": 1.96, "formation_energy_ev_per_atom": 0.127, "pressure_gpa": 5.964, "failures": ["It gave no elastic constants. The learned potential, which proposes the ions' moves, kept sliding into other minima."], "structure_from_the_learned_potential": {"cubic_cell_side_angstrom": 10.847, "positions_angstrom": {"B": [[2.342, 2.29, 2.938], [5.464, 3.28, 10.244], [6.927, 5.654, 0.044], [7.522, 3.347, 1.555], [5.88, 3.152, 1.071], [6.68, 9.554, 3.978], [0.842, 3.623, 4.946], [1.925, 8.109, 8.219], [10.292, 5.695, 9.84], [0.789, 2.69, 2.276], [1.766, 6.922, 6.807], [3.187, 3.778, 3.27], [2.857, 6.45, 8.006], [6.516, 4.723, 1.611], [6.706, 3.454, 9.069], [2.178, 3.66, 1.84], [0.908, 4.792, 9.564], [8.339, 3.493, 9.564], [7.61, 4.712, 5.79], [1.385, 8.101, 9.969], [2.404, 2.858, 4.587], [0.182, 8.404, 8.813], [0.717, 5.017, 3.863], [10.749, 3.542, 3.486], [8.756, 3.435, 0.369], [2.455, 5.486, 9.377], [2.269, 4.579, 4.536], [8.818, 4.982, 10.392], [0.918, 2.206, 3.938], [8.195, 4.914, 1.173], [2.131, 5.12, 2.861], [6.91, 0.059, 2.813], [0.39, 7.804, 7.263], [0.645, 4.435, 2.197], [1.598, 5.158, 7.812], [10.705, 5.1, 8.263], [5.844, 4.866, 9.615], [7.507, 5.01, 9.233], [7.159, 2.537, 10.67], [10.133, 6.858, 8.417], [8.546, 7.97, 5.814], [2.696, 7.169, 9.54], [10.692, 7.346, 10.121], [8.169, 9.782, 3.258], [8.915, 8.961, 1.948], [5.318, 4.69, 0.401], [8.066, 9.292, 4.937], [1.306, 6.329, 10.5], [0.249, 6.122, 6.972]], "H": [[2.634, 3.599, 0.73], [0.043, 6.944, 1.999], [10.819, 8.552, 6.444], [9.493, 3.622, 3.517], [2.812, 5.22, 5.365], [6.182, 5.214, 2.634], [3.037, 2.325, 5.44], [0.964, 3.671, 10.053], [9.101, 6.546, 3.655], [8.372, 4.855, 6.7], [3.277, 4.73, 9.738], [4.316, 5.242, 0.7], [1.579, 6.199, 0.794], [0.259, 1.972, 1.516], [7.66, 5.778, 8.34], [8.783, 7.72, 1.836], [4.929, 4.141, 7.018], [3.971, 6.308, 7.631], [10.041, 9.267, 1.644], [9.457, 7.28, 5.501], [6.525, 2.855, 8.057], [2.899, 1.299, 2.608], [2.026, 4.148, 7.292], [0.48, 1.162, 4.273], [4.349, 3.864, 3.147], [2.434, 0.201, 4.585], [8.048, 5.129, 4.74], [3.774, 7.609, 9.997], [5.274, 3.918, 4.569], [9.747, 2.834, 0.582], [8.798, 5.53, 1.976], [9.077, 2.884, 8.863], [2.527, 9.103, 7.971], [10.044, 4.216, 7.841], [5.211, 2.417, 1.719], [6.422, 10.78, 1.732], [8.582, 8.784, 9.855], [5.152, 5.515, 8.915], [10.814, 4.938, 1.393], [8.615, 8.257, 6.976], [0.175, 6.015, 4.215], [7.286, 6.852, 3.339], [8.991, 7.051, 8.237], [9.993, 7.753, 0.122], [4.533, 2.64, 9.886], [6.606, 1.136, 3.303], [0.318, 3.598, 5.998], [10.505, 5.773, 6.028], [9.815, 0.572, 1.165]], "Si": [[6.334, 7.576, 0.231], [5.065, 10.7, 4.248], [7.654, 2.712, 5.475], [3.915, 10.159, 2.295], [7.121, 6.666, 6.074], [2.619, 7.688, 5.137], [7.883, 9.317, 0.214], [10.026, 7.491, 3.044], [5.768, 1.318, 5.898], [4.199, 0.749, 7.513], [5.569, 4.655, 5.802], [6.928, 10.107, 6.34], [1.813, 9.189, 2.402], [10.321, 10.243, 8.674], [3.987, 9.618, 6.051], [0.408, 9.108, 4.199], [9.082, 0.616, 2.619], [4.839, 6.836, 5.346], [5.574, 8.284, 7.148], [6.113, 7.705, 3.595], [4.664, 7.957, 1.84], [3.481, 0.349, 0.266], [5.041, 10.748, 9.512], [1.92, 1.87, 10.291], [1.768, 10.27, 5.659], [2.706, 7.046, 2.737], [8.252, 0.126, 8.06], [7.196, 0.556, 10.114], [9.569, 10.607, 4.72], [8.204, 2.574, 3.221], [2.381, 2.05, 8.04], [0.648, 0.803, 7.194], [5.124, 8.429, 9.375], [9.348, 1.411, 6.452], [0.025, 0.553, 10.587], [1.611, 9.762, 0.19]]}}, "structure_relaxed_by_dft": {"cubic_cell_side_angstrom": 10.847, "positions_angstrom": {"B": [[2.374, 2.302, 2.964], [5.417, 3.258, 10.209], [6.911, 5.626, 0.02], [7.451, 3.305, 1.535], [5.804, 3.147, 1.048], [6.722, 9.719, 4.098], [0.881, 3.679, 4.96], [1.94, 8.122, 8.207], [10.298, 5.625, 9.836], [0.792, 2.667, 2.318], [1.739, 6.956, 6.785], [3.217, 3.808, 3.248], [2.891, 6.479, 8.021], [6.462, 4.713, 1.585], [6.68, 3.42, 9.048], [2.173, 3.632, 1.834], [0.913, 4.81, 9.635], [8.319, 3.451, 9.549], [7.704, 4.658, 5.75], [1.369, 8.056, 10.013], [2.455, 2.92, 4.602], [0.088, 8.343, 8.801], [0.727, 5.044, 3.835], [10.743, 3.556, 3.518], [8.723, 3.39, 0.373], [2.437, 5.451, 9.308], [2.295, 4.64, 4.496], [8.802, 4.938, 10.386], [0.958, 2.242, 3.996], [8.164, 4.865, 1.177], [2.143, 5.137, 2.807], [7.04, 0.177, 2.856], [0.441, 7.879, 7.276], [0.635, 4.413, 2.188], [1.65, 5.263, 7.703], [10.683, 5.136, 8.221], [5.816, 4.84, 9.582], [7.491, 4.97, 9.21], [7.105, 2.518, 10.653], [10.09, 6.803, 8.476], [8.58, 8.013, 5.996], [2.702, 7.219, 9.504], [10.672, 7.341, 10.127], [8.23, 9.831, 3.271], [8.832, 8.909, 1.947], [5.266, 4.682, 0.365], [8.079, 9.226, 4.936], [1.259, 6.323, 10.507], [0.281, 6.097, 6.938]], "H": [[2.628, 3.536, 0.703], [10.842, 6.888, 1.946], [0.061, 8.665, 6.466], [9.51, 3.57, 3.588], [2.871, 5.323, 5.289], [6.147, 5.221, 2.622], [3.11, 2.398, 5.453], [0.948, 3.683, 10.12], [9.122, 6.624, 3.742], [8.492, 4.841, 6.639], [3.273, 4.68, 9.625], [4.241, 5.225, 0.643], [1.56, 6.2, 0.792], [0.285, 1.917, 1.561], [7.642, 5.689, 8.269], [8.58, 7.694, 1.862], [4.992, 4.124, 7.033], [3.985, 6.313, 7.591], [9.989, 9.09, 1.601], [9.524, 7.349, 5.664], [6.501, 2.846, 8.011], [2.938, 1.31, 2.637], [2.096, 4.322, 7.117], [0.533, 1.21, 4.389], [4.381, 3.916, 3.119], [2.403, 0.27, 4.664], [8.058, 5.117, 4.671], [3.678, 7.679, 10.145], [5.302, 3.878, 4.575], [9.724, 2.81, 0.636], [8.785, 5.431, 2.02], [9.064, 2.854, 8.832], [2.507, 9.16, 8.01], [10.057, 4.215, 7.813], [5.114, 2.426, 1.701], [6.51, 0.085, 1.788], [8.649, 8.825, 9.89], [5.132, 5.48, 8.857], [10.805, 4.895, 1.363], [8.645, 8.402, 7.123], [0.195, 6.05, 4.174], [7.343, 6.9, 3.368], [8.955, 7.01, 8.275], [9.962, 7.722, 0.134], [4.473, 2.628, 9.838], [6.679, 1.241, 3.377], [0.383, 3.649, 6.031], [10.555, 5.757, 5.973], [9.782, 0.442, 1.244]], "Si": [[6.325, 7.548, 0.187], [4.97, 10.731, 4.297], [7.674, 2.679, 5.463], [3.972, 10.175, 2.307], [7.223, 6.58, 6.017], [2.628, 7.586, 5.085], [7.844, 9.298, 0.202], [9.989, 7.499, 2.959], [5.729, 1.348, 5.908], [4.118, 0.783, 7.502], [5.642, 4.611, 5.805], [6.837, 10.09, 6.38], [1.873, 9.226, 2.359], [10.176, 10.135, 8.611], [3.909, 9.653, 6.084], [0.492, 9.012, 4.139], [9.229, 0.647, 2.659], [4.871, 6.777, 5.39], [5.485, 8.295, 7.108], [6.225, 7.779, 3.771], [4.813, 8.003, 1.934], [3.452, 0.303, 0.283], [4.959, 10.703, 9.473], [1.981, 1.883, 10.255], [1.707, 10.249, 5.661], [2.767, 7.058, 2.653], [8.154, 0.145, 8.04], [7.11, 0.539, 10.114], [9.692, 10.56, 4.695], [8.057, 2.473, 3.183], [2.309, 2.159, 7.991], [0.604, 0.736, 7.28], [5.033, 8.361, 9.35], [9.344, 1.359, 6.437], [0.086, 0.564, 10.4], [1.549, 9.746, 0.168]]}}, "run_times": ["melt and quenches on learned NEPs in LAMMPS, and an anneal on PET-MAD-S 1.6, 6 runs (134 to 137 atoms): 7,861 to 13,500 s each on 4 vCPUs (AMD EPYC).", "r²SCAN+rVV10 relaxation in VASP, 6 runs (134 to 137 atoms): 554 to 1,018 s each on 16 vCPUs (AMD EPYC, Intel Xeon).", "r²SCAN response to a field in VASP, 4 runs (134 to 137 atoms): 583 to 1,069 s each on 16 vCPUs (AMD EPYC, Intel Xeon).", "r²SCAN+rVV10 force constants in VASP, 3 runs (134 to 137 atoms): 417 to 792 s each on 16 vCPUs (AMD EPYC, Intel Xeon).", "r²SCAN+rVV10 elastic constants in VASP, 5 runs (134 to 137 atoms): 686 to 1,205 s each on 16 vCPUs (AMD EPYC, Intel Xeon).", "HSE06 levels in VASP, 4 runs (134 to 137 atoms): 51 to 103 s each on 16 vCPUs (AMD EPYC, Intel Xeon).", "r²SCAN optical spectrum in VASP, 4 runs (134 to 137 atoms): 234 to 413 s each on 16 vCPUs (AMD EPYC, Intel Xeon).", "r²SCAN+rVV10 force constants in VASP, with no result: 781 s on 16 vCPUs (AMD EPYC).", "r²SCAN+rVV10 elastic constants in VASP, with no result: 372 s on 16 vCPUs (AMD EPYC)."]}